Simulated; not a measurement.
{"formula": "Hf2FeRu", "space_group": "P4/mmm", "property": "Mössbauer parameters", "of": {"nucleus": "99Ru"}, "method": {"name": "r²SCAN", "program": "dft", "known_error": "In our tests its isomer shifts missed 11 measured ones by 0.06 mm/s on average, of a range of 1.9."}, "notes": ["The parameters are for atoms at rest. Velocities are for the γ ray of 89.4 keV.", "The hyperfine field rests on the calculated magnetic order, leaves out its orbital and dipolar parts, which can be as large, and isn't given as a value. In our tests on two oxides, with parallel spins, it was 0.9 and 2.9 times the measured one.", "The isomer shift is against Ru metal, from the density at the nucleus by a straight line that is fitted to the measured shifts of 11 sites. Four of those are complex ions, which we calculated in salts of our own choice.", "The values leave out spin–orbit coupling.", "The remaining notes are on the crystal's structure and ground state.", "r²SCAN puts the magnetic metals Cr, Fe and Co too low in energy beside many of their compounds, so one that has been made can seem unstable, most of all where that element is among its competing phases.", "r²SCAN can give a metal moments that are too large, or that the real one lacks, and can choose the wrong order."], "structure": {"cell": {"a": 4.508, "c": 3.196}, "sites": [["Hf", "2e", 0, 0.5, 0.5], ["Fe", "1a", 0, 0, 0], ["Ru", "1c", 0.5, 0.5, 0]], "relaxed_in": "r²SCAN", "starting_structure": "a calculated one from the Alexandria database"}, "values": {"sites": {"Ru": {"isomer_shift_mm_per_s": 0.06, "quadrupole_coupling_mm_per_s": 0, "contact_hyperfine_field_T": null}}}, "ground_state": {"method": "r²SCAN", "program": "dft", "energy_above_hull_meV_per_atom": 45, "magnetic_order": "antiferromagnetic"}, "notes_on_the_results": {"notes": ["At Ru the calculation gives a contact hyperfine field of zero.", "By Löwdin's projections, Ru's d orbitals hold 7.42 electrons. These counts move charge from anions to cations, so they compare only between sites with like neighbours, and to about 0.03 electron."]}, "run_times": {"this_property": ["r²SCAN single point with electric field gradients, 2 runs (8 atoms, spin-polarised): 45 s (1,372 k-points) and 85 s (2,916 k-points) on 16 vCPUs (AMD EPYC).", "r²SCAN single point (8 atoms, 640 k-points, spin-polarised): 78 s on 4 vCPUs (AMD EPYC).", "Together these used 40 vCPU-minutes."]}}